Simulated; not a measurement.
{"property": "migration barrier, by several methods", "host": "BN", "host_structure": "zinc-blende", "defect": "interstitial Hf", "charge": 2, "unpaired_electrons": 0, "definition": "The highest point of the lowest path that was found on which the guest can travel without end in at least one direction, counted from the defect's lowest form (a form is a relaxed local minimum), at a fixed charge and spin. As for diffusion in equilibrium, the path needn't pass through that form, though a guest that starts there has to get out of it first. The guest may take a host atom's site while that atom stays beside it (within 3.3 Å for the lowest form, unless the path has a lower one, and about 4.7 Å on the way, or 0.3 Å more in the larger cell). It leaves out the energy to form the defect, and any trapping at others. That path is r²SCAN's, for travel in all three dimensions. A rough first look in r²SCAN tried the charges +4, +3 and +2. This one was taken as the lowest of those over part of the gap. It needn't be the stable one at a given Fermi level.", "in_every_method": "The structures are r²SCAN's, in fixed supercells on the host's r²SCAN lattice, and the other methods' values are at those. A method shares the doubts of those that it builds on. There is no zero-point, thermal or spin–orbit term, and the two functionals have no added dispersion term. The values are for supercells with no spin polarisation, and a state with opposite moments on two parts of the defect can be lower. A charged cell has a uniform background, and no correction, which would nearly cancel in a barrier.", "check_against_measurements": "Only the two functionals were set against measurements of anything like this defect. The search can miss a lower form or path, which no later method would mend, and a measured barrier can include trapping or be along a harder direction.", "methods": [{"method": "r²SCAN", "program": "dft", "how": "Plane-wave PAW DFT, on the host's r²SCAN lattice, with the supercell fixed and all atoms free. Forms were relaxed from many starts and joined by climbing-image elastic bands, in r²SCAN at 420 eV, in 128 sites with one mean-value k-point. The search then went on from its low forms and hops in 432 sites with the Γ point. In all it took 208 relaxations and 240 bands in r²SCAN. r²SCAN's barrier is from single points on the deciding structures, at 520 eV with one mean-value k-point. Those runs were made earlier, and aren't among the times below.", "known_error": "It missed 10 loosely measured barriers of interstitials, most in nitrides, by 0.43 eV on average (at worst 1.15 too low).", "barrier_eV": 3.82}, {"method": "HSE06", "program": "dft", "how": "r²SCAN's value, plus the change from r²SCAN to HSE06 in self-consistent single points, in 128 sites at 520 eV with one mean-value k-point.", "known_error": "With its own structures it did about as well as r²SCAN on those.", "barrier_eV": 3.95}, {"method": "RPA+ on r²SCAN's orbitals", "program": "dft", "how": "r²SCAN's value, plus the change from r²SCAN to exact exchange with random-phase correlation and a local short-range correction, evaluated once on r²SCAN's orbitals. That is for the whole cell of 128 sites at 500 eV, without the cores' correlation, at the one k-point (½, ½, 0).", "known_error": "It wasn't checked on this sort of defect, and was no nearer than r²SCAN to other guests' measured barriers. Another k-point moved its change by up to 0.24 eV in a test with a small gap, and by 0.03 or less in four others.", "barrier_eV": 3.8, "each_run_with_its_scf": ["15.2 minutes on 32 vCPUs, with 22 GiB", "13.7 minutes on 32 vCPUs, with 22 GiB"]}, {"method": "RPA+ on HSE06's orbitals", "program": "dft", "how": "HSE06's value, plus the change from HSE06 to exact exchange with random-phase correlation and a local short-range correction, evaluated once on HSE06's orbitals. That is for the whole cell of 128 sites at 500 eV, without the cores' correlation, at the one k-point (½, ½, 0).", "known_error": "It wasn't checked on this sort of defect, and was no nearer than r²SCAN to other guests' measured barriers. Other k-points moved its change by up to 0.05 eV in five hops in Si and Ge.", "barrier_eV": 3.83, "each_run_with_its_scf": ["17.8 minutes on 32 vCPUs, with 28 GiB", "16.5 minutes on 32 vCPUs, with 28 GiB"]}, {"method": "CCSD(T) embedded in RPA+", "program": "dft", "how": "The value in RPA+ on HSE06's orbitals, plus the change when coupled cluster with singles, doubles and perturbative triples replaces it for 80 electrons on and around 1 Hf, 4 B and 7 N, in the same cell and at the same k-point. It keeps about 8 to 11 virtual natural orbitals for each occupied one, with an MP2 correction for more. The rest of the crystal stays in RPA+.", "known_error": "It wasn't checked on this sort of defect, and was no nearer than r²SCAN to other guests' measured barriers. A larger region or more virtual orbitals moved it by up to 0.03 eV in five simple closed-shell hops.", "barrier_eV": 3.81, "each_run_with_its_scf_and_rpa": ["119.3 minutes on 60 vCPUs, with 43 GiB", "73.4 minutes on 60 vCPUs, with 43 GiB"]}], "warnings_in_those_runs": {"correlation_precision": "With these settings, the correlated method runs partly below double precision."}, "structures": {"about": "r²SCAN's places in the smaller cell, in Å, of the atoms near the change, at the minimum and then at the saddle, where like atoms are paired by nearness. The saddle needn't lie beside the minimum, so the arrows needn't show a single hop, and an atom's periodic image may be nearer to the guest than the place that is shown. A star marks CCSD(T)'s region.", "unit_cell_ang": [[3.61, 0.0, 0.0], [0.0, 3.61, 0.0], [0.0, 0.0, 3.61]], "supercell_ang": [[0.0, 7.219, 7.219], [7.219, 0.0, 7.219], [7.219, 7.219, 0.0]], "atoms": ["Hf* 0.00 0.00 0.00 → -0.80 -0.23 0.64", "B* 1.67 -1.66 -0.75 → 0.89 -0.09 -0.35", "B* 1.67 -1.65 0.71 → 1.83 -1.79 -0.06", "N* 0.89 -0.86 1.47 → 1.16 -0.78 0.86", "N* 1.00 1.16 -1.14 → 0.97 1.11 -1.02", "N* 2.65 -2.63 0.99 → 2.65 -2.63 0.85", "N* 0.78 -2.69 -1.17 → 0.82 -2.61 -0.95", "N* 2.70 -0.76 -1.16 → 2.65 -0.80 -0.99", "N* -1.14 1.16 1.01 → -1.00 1.54 0.86", "B* 1.77 0.18 -2.01 → 1.79 0.12 -1.98", "N* -1.14 -0.99 -1.15 → -1.18 -0.99 -1.15", "B* -1.95 0.12 1.81 → -2.21 -0.07 2.03", "N -1.04 -0.79 2.72 → -1.03 -0.85 2.71", "B -1.94 -1.76 -0.08 → -2.00 -1.86 -0.18", "B -0.14 -1.76 1.98 → -0.16 -1.89 1.91", "N -2.78 -0.79 0.84 → -2.89 -0.84 0.87", "B 1.69 -3.56 1.84 → 1.73 -3.52 1.74", "B 3.58 -1.67 1.84 → 3.54 -1.69 1.76", "B -0.16 -1.76 -2.01 → -0.12 -1.74 -1.90", "B 1.78 0.17 1.99 → 1.85 0.14 1.81", "B 1.73 -3.57 -1.96 → 1.72 -3.52 -1.86", "B 3.58 -1.71 -1.96 → 3.54 -1.72 -1.88", "B 1.77 1.96 -0.07 → 1.80 1.99 -0.03", "B 3.51 -3.49 -0.06 → 3.52 -3.50 -0.05", "N 0.81 -0.79 -2.82 → 0.81 -0.79 -2.77", "N -0.95 -2.58 0.85 → -1.00 -2.64 0.84", "N 2.60 0.98 0.85 → 2.68 1.05 0.86", "N 0.80 -2.67 2.76 → 0.83 -2.63 2.67", "N 2.70 -0.78 2.76 → 2.66 -0.79 2.68", "N 2.64 -2.62 -2.82 → 2.62 -2.61 -2.76", "B -0.08 -3.51 -0.07 → -0.07 -3.53 -0.06", "B 3.53 0.10 -0.06 → 3.57 0.13 -0.05", "B -1.94 1.96 -0.04 → -1.92 2.07 -0.08", "B -0.10 1.97 1.81 → -0.06 2.07 1.78", "B -0.07 1.95 -1.90 → -0.10 1.93 -1.87", "B -1.93 0.09 -1.91 → -1.94 0.07 -1.90", "N -2.79 1.01 -0.95 → -2.78 1.00 -0.94", "N 0.82 1.06 2.73 → 0.81 1.01 2.63", "N 4.41 -2.59 -0.96 → 4.42 -2.60 -0.96", "N 0.82 -4.39 0.85 → 0.82 -4.41 0.85", "N 4.41 -0.80 0.85 → 4.43 -0.79 0.85", "N 2.61 -4.39 -0.96 → 2.62 -4.41 -0.96", "B 1.73 -1.71 3.63 → 1.73 -1.68 3.57", "B 1.73 -1.71 -3.71 → 1.71 -1.71 -3.66", "B -3.70 0.11 -0.05 → -3.73 0.12 -0.06", "N 0.82 2.81 0.84 → 0.87 2.88 0.85", "B -0.10 0.12 3.61 → -0.07 0.13 3.58", "N -0.98 1.00 -2.77 → -0.99 0.99 -2.74", "N -0.99 2.81 -0.95 → -0.98 2.87 -1.00", "N -2.82 1.02 2.67 → -2.85 1.03 2.70", "N 2.66 1.03 -2.83 → 2.64 1.02 -2.79"]}, "run_times": ["r²SCAN single point, in the DFT code, 2 runs (129 atoms): 9 to 10 s each on 16 vCPUs (AMD EPYC).", "HSE06 single point, in the DFT code, 2 runs (129 atoms): 28 to 30 s each on 16 vCPUs (AMD EPYC).", "RPA+ single point on r²SCAN's orbitals, in the DFT code, 2 runs (129 atoms): 824 to 915 s each on 32 vCPUs (AMD EPYC).", "RPA+ single point on HSE06's orbitals, in the DFT code, 2 runs (129 atoms): 990 to 1,072 s each on 32 vCPUs (AMD EPYC).", "CCSD(T) within RPA+ single point on HSE06's orbitals, in the DFT code, 2 runs (129 atoms): 4,404 to 7,162 s each on 60 vCPUs (Intel Xeon)."]}